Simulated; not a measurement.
{"formula": "YSc2Mg", "space_group": "P4mm", "property": "magnetic ground state among collinear orders", "method": {"name": "r²SCAN", "program": "dft", "known_error": "On metals with no moment on V to Ni or in an f shell in our tests, it told rightly whether a magnet has a net moment or is an antiferromagnet in 4 of 7, gave moments to 7 of 18 that have no magnetic order, and made weak magnets' moments several times too large. Its competing phases and elements may have used any of our builds. Put on one zero, their energies agreed within 0.13 meV per atom in nine of ten, but about one magnetic run in fifty ended in another state."}, "notes": ["The moments are spins alone, and a site's is that within a sphere whose radius is about 0.4 of its atom's shortest bond.", "A label such as Sc1 counts that element's sites, in the structure's order.", "r²SCAN can give a metal moments that are too large, or that the real one lacks, and can choose the wrong order."], "caution": "Some of these results are doubtful; see the notes after them.", "structure": {"cell": {"a": 3.543, "c": 8.425}, "sites": [["Y", "1a", 0, 0, 0], ["Sc", "1a", 0, 0, 0.4955], ["Sc", "1b", 0.5, 0.5, 0.7293], ["Mg", "1b", 0.5, 0.5, 0.2674]], "relaxed_in": "r²SCAN", "starting_structure": "a calculated one from the Alexandria database"}, "values": {"magnetic_order": "ferrimagnetic", "kind_of_order_is_decided_in_this_method": false, "net_moment_μB_per_formula_unit": 0.55, "magnetisation_T": 0.061, "site_moments_μB": {"Y": -0.27, "Sc1": 0.5, "Sc2": 0.11}, "spin_polarisation_at_fermi_level_percent": -18, "list_of_orders": [{"order": "the ground state's order (spins opposed in all of the Sc1–Y pairs at 4.17 Å and all at 4.25 Å)", "energy_meV_per_magnetic_atom": 0}, {"order": "spins opposed in none of the Sc1–Y pairs at 4.17 Å and all at 4.25 Å (0.4 μB on Sc)", "energy_meV_per_magnetic_atom": 3.7}]}, "ground_state": {"method": "r²SCAN", "program": "dft", "energy_above_hull_meV_per_atom": 54}, "notes_on_the_results": {"notes": ["By their coarse meshes of k-points, the list's energies can be several meV off.", "The polarisation is averaged over about 0.1 eV, and is negative since it favours the minority spin.", "The magnetic order is undecided, since the lowest states are too close to rank with confidence. One of them has opposed spins and no net moment, and the values are for another. Spins are parallel out to 3.54 Å, and opposed in all of the Sc1–Y pairs at 4.17 Å and in all at 4.25 Å.", "This is the lowest state found from 25 collinear starts. The list's distances and energies, per magnetic atom, are from rougher runs with fewer k-points, on one structure close to the final one. With the two compared states relaxed and with the full k-points, this state lies 11.3 meV per magnetic atom below parallel spins. The atoms that count as magnetic here are all of the Y and half of the Sc."]}}